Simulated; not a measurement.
{"formula": "Tl4Mo5O17", "space_group": "P-1", "property": "spin–orbit splittings at the band edges", "method": {"name": "r²SCAN with spin–orbit coupling", "program": "dft", "known_error": "In our tests on 11 semiconductors with no atom heavier than tellurium, r²SCAN's split-off energies were typically 5% under the measured ones (in Carrier and Wei, arXiv:cond-mat/0403409), while its gaps are usually too narrow, and its spin splittings have had only one test against measurement (Sakano et al., arXiv:1205.3005)."}, "notes": ["The bands, and so the gap, were made self-consistent with spin–orbit coupling, with no atom moved.", "The crystal has an inversion, which with time reversal keeps every level twofold, so no band's spins are split.", "Coordinates of k are in the reciprocal axes of the conventional cell.", "The remaining notes are on the crystal's structure and ground state.", "The gap in r²SCAN is typically 20 to 30% too narrow, by our tests."], "values": {"r²SCAN_gap_without_the_coupling_eV": 2.56, "r²SCAN_gap_with_the_coupling_eV": 2.55, "valence_top_at": "zone-boundary point k = (0.5, 0, 0.5)", "conduction_bottom_at": "Γ", "valence_spin_splitting_meV": 0, "valence_spin_splitting_coefficient_α_eV_Å": 0, "conduction_spin_splitting_meV": 0, "conduction_spin_splitting_coefficient_α_eV_Å": 0}, "structure": {"cell": {"a": 7.713, "b": 10.755, "c": 10.951, "alpha": 74.13, "beta": 80.43, "gamma": 80.17}, "sites": [["Tl", "2i", 0.0755, 0.2651, 0.2883], ["Tl", "2i", 0.1284, 0.1788, 0.9776], ["Tl", "2i", 0.2468, 0.4295, 0.5906], ["Tl", "2i", 0.3964, 0.8967, 0.3106], ["Mo", "2i", 0.102, 0.0661, 0.6782], ["Mo", "2i", 0.2953, 0.5711, 0.2247], ["Mo", "2i", 0.3112, 0.5186, 0.9258], ["Mo", "2i", 0.3688, 0.8159, 0.9751], ["Mo", "2i", 0.4217, 0.7603, 0.6809], ["O", "2i", 0.0261, 0.139, 0.5324], ["O", "2i", 0.0861, 0.9876, 0.2212], ["O", "2i", 0.1227, 0.5013, 0.3298], ["O", "2i", 0.1833, 0.1863, 0.7261], ["O", "2i", 0.1962, 0.7244, 0.1214], ["O", "2i", 0.1962, 0.4807, 0.0803], ["O", "2i", 0.2095, 0.4523, 0.8356], ["O", "2i", 0.2064, 0.9454, 0.9267], ["O", "2i", 0.2443, 0.6972, 0.8699], ["O", "2i", 0.2814, 0.9286, 0.6583], ["O", "2i", 0.2909, 0.6948, 0.6078], ["O", "2i", 0.3949, 0.2081, 0.4285], ["O", "2i", 0.4022, 0.6326, 0.3175], ["O", "2i", 0.4813, 0.1808, 0.1728], ["O", "2i", 0.4731, 0.4156, 0.2241], ["O", "2i", 0.4776, 0.6079, 0.0425], ["O", "2i", 0.4882, 0.8636, 0.0706]], "relaxed_in": "r²SCAN", "starting_structure": "a measured one from the Crystallography Open Database"}, "ground_state": {"method": "r²SCAN", "program": "dft", "energy_above_hull_meV_per_atom": 1, "magnetic_order": "none"}, "notes_on_the_results": {"notes": ["Without the coupling, neither edge is a threefold level that lies clear of the other bands, so no split-off energy is given."]}, "run_times": {"this_property": ["r²SCAN+SOC single point with band energies (52 atoms, 12 k-points, with a search for the band edges over many further k-points): 81 s on 16 vCPUs (AMD EPYC)."]}}